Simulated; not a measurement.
{"formula": "Ca3Pt4Si4", "space_group": "Immm", "property": "electric field gradients and quadrupole couplings", "method": {"name": "r²SCAN", "program": "dft", "known_error": "These runs use's own PAW data, which differ from the ground state's."}, "notes": ["The gradients are for atoms at rest. Vzz is the tensor's principal value of largest size. A coupling is the size of eQVzz/h, for the isotope's tabulated quadrupole moment Q (Stone, IAEA, INDC(NDS)-0833, 2021). A site's number counts its element's sites in the structure's order.", "Spin–orbit coupling is left out, which can move the gradients at and beside Pt. In our tests it moved some heavy elements' by next to nothing, and Bi's in Bi₂Se₃ by over half."], "caution": "Some of these results are doubtful; see the notes after them.", "values": {"sites": {"Ca1": {"Vzz_1e21_V_per_m2": -1.18, "asymmetry": 0.35, "isotope": "43Ca", "quadrupole_coupling_size_MHz": 1.17, "highest_NQR_line_MHz": 0.247}, "Ca2": {"Vzz_1e21_V_per_m2": -1.56, "asymmetry": 0.27, "isotope": "43Ca", "quadrupole_coupling_size_MHz": 1.54, "highest_NQR_line_MHz": 0.328}, "Pt1": {"Vzz_1e21_V_per_m2": 20.2, "asymmetry": 0.85, "Vzz_axis": "along b"}, "Pt2": {"Vzz_1e21_V_per_m2": 3.71, "asymmetry": 0.65, "Vzz_axis": "along a"}, "Si1": {"Vzz_1e21_V_per_m2": -2.35, "asymmetry": 0.03}, "Si2": {"Vzz_1e21_V_per_m2": 4.41, "asymmetry": 0.01}}}, "structure": {"cell": {"a": 4.152, "b": 4.243, "c": 24.247}, "sites": [["Ca", "2a", 0, 0, 0], ["Ca", "4j", 0.5, 0, 0.1471], ["Pt", "4i", 0, 0, 0.4442], ["Pt", "4j", 0.5, 0, 0.3014], ["Si", "4i", 0, 0, 0.249], ["Si", "4j", 0.5, 0, 0.4]], "relaxed_in": "r²SCAN", "starting_structure": "a calculated one from the Alexandria database"}, "ground_state": {"method": "r²SCAN", "program": "dft", "energy_above_hull_meV_per_atom": 78, "magnetic_order": "none"}, "notes_on_the_results": {"notes": ["At Pt2, a coarser mesh of k-points changes the gradient by 16%.", "By Löwdin's projections in the DFT code, Pt1's d orbitals hold 9.08 electrons, and dxy + dx²−y² − (dxz + dyz)/2 − dz² is −0.14, with z along the axis of Vzz; Pt2's d orbitals hold 8.94 electrons, and dxy + dx²−y² − (dxz + dyz)/2 − dz² is −0.01, with z along the axis of Vzz. These counts move charge from anions to cations, so they compare only between sites with like neighbours, and to about 0.03 electron. A positive imbalance makes Vzz more positive, but uneven p orbitals, which aren't counted, often outweigh it.", "The gradient at Pt1 and Pt2 is what is left of large parts that cancel.", "At Ca1, Ca2, Si1 and Si2, a coarser mesh of k-points may change the gradient by up to a quarter, or by 0.04 × 10²¹ V/m² where it is small.", "We haven't compared a gradient at Pt1 and Pt2 with measurement, so the known error doesn't cover it.", "Where the asymmetry is near 1, Vzz's sign and axis say little.", "The remaining notes are on the crystal's structure and ground state.", "Another structure of this formula, one from Alexandria in space group Immm too but with its atoms arranged differently, lies 60 meV per atom below the crystal."]}, "run_times": {"this_property": ["r²SCAN single point with electric field gradients (11 atoms, 880 k-points): 1.7 min on 4 vCPUs (Intel Xeon).", "r²SCAN single point with electric field gradients on a coarser k-mesh as a check (11 atoms, 400 k-points): 35 s on 4 vCPUs (Intel Xeon).", "r²SCAN single point (11 atoms, 400 k-points): 48 s on 4 vCPUs (Intel Xeon).", "Together these used 12 vCPU-minutes."]}}